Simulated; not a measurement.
{"formula": "Ba2MgAl2Sb4", "space_group": "C2/m", "property": "Bader charges", "method": {"name": "r²SCAN+rVV10, with Bader's analysis of the density", "program": "our DFT code", "known_error": "In our tests on over 100 crystals, our DFT code's and VASP's mean charges of an element differed by 0.01 e in the median, and by about 0.3 e at most, in perchlorates, where our DFT code's match a calculation with all the electrons."}, "notes": ["A Bader charge is not an oxidation state: in a salt it's usually smaller, and in an alloy it also counts how the atoms share the space.", "Our own script averages the atoms' charges, and gives any maximum of the density on a bond between two like atoms of a non-metal or metalloid to those atoms.", "The values leave out spin–orbit coupling."], "caution": "The crystal's structure or ground state is in some doubt; see the notes after the results.", "structure": {"cell": {"a": 16.756, "b": 4.332, "c": 8.068, "beta": 109.15}, "sites": [["Ba", "4i", 0.1226, 0, 0.5491], ["Mg", "2a", 0, 0, 0], ["Al", "4i", 0.3309, 0, 0.0207], ["Sb", "4i", 0.2111, 0, 0.1952], ["Sb", "4i", 0.4854, 0, 0.2397]], "relaxed_in": "r²SCAN+rVV10", "starting_structure": "a calculated one from the Alexandria database"}, "values": {"mean_charges_e": {"Ba": 1.3, "Mg": 1.59, "Al": 1.67, "Sb": -1.88}, "mean_basin_volumes_Å3": {"Ba": 29.3, "Mg": 7.6, "Al": 10.5, "Sb": 47.3}}, "ground_state": {"method": "r²SCAN+rVV10", "program": "our DFT code", "energy_above_hull_meV_per_atom": 61, "magnetic_order": "none"}, "notes_on_the_results": {"notes": ["The remaining notes are on the crystal's structure and ground state.", "In r²SCAN+rVV10, a gap as narrow as this crystal's is often half the real one, or less."]}, "run_times": {"this_property": ["Our DFT code, r²SCAN+rVV10 single point with Bader charges (9 atoms, 160 k-points): 13 s on 16 vCPUs (AMD EPYC)."]}}